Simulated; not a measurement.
{"formula": "TiCrAs", "space_group": "P-62m", "property": "plasma frequency and Fermi velocity", "method": {"name": "r²SCAN", "program": "The DFT code and BoltzTraP2 26.3.1", "known_error": "In our tests on 28 metals, its plasma frequencies missed the measured ones by 13% in the median and were mostly too high, most of all in the magnets Fe and FeSn, at 1.7 and 2.6 times the measured."}, "notes": ["BoltzTraP2 interpolated the bands from 792 irreducible k-points. The sums over the Fermi surface are at 300 K, without spin–orbit coupling. The plasma frequency is Drude's, unscreened. All electrons are taken to have one mean free path λ, which isn't calculated. Correlations that make electrons heavier are left out.", "These are the figures of the magnetic order that is given, and can change much with that order.", "The remaining notes are on the crystal's structure and ground state.", "r²SCAN puts the magnetic metals Cr, Fe and Co too low in energy beside many of their compounds, so one that has been made can seem unstable, most of all where that element is among its competing phases.", "r²SCAN can give a metal moments that are too large, or that the real one lacks, and can choose the wrong order.", "r²SCAN's large moments on Cr made several metals' volumes over 5% too large in our tests."], "values": {"plasma_frequency_eV": 1.96, "rms_fermi_velocity_1e5_m_per_s": 1.76, "resistivity_times_mean_free_path_1e-16_ohm_m2": 26.7, "lowest_plasma_frequency_eV": 1.57, "highest_plasma_frequency_eV": 2.56, "resistivity_times_mean_free_path_along_best_axis_1e-16_ohm_m2": 16.7, "resistivity_times_mean_free_path_along_worst_axis_1e-16_ohm_m2": 38.0, "spin_polarisation_of_current_percent": -6}, "structure": {"cell": {"a": 6.491, "c": 3.683}, "sites": [["Ti", "3f", 0.415, 0, 0], ["Cr", "3g", 0.7517, 0, 0.5], ["As", "1a", 0, 0, 0], ["As", "2d", "1/3", "2/3", 0.5]], "relaxed_in": "r²SCAN", "starting_structure": "a calculated one from the Materials Project"}, "ground_state": {"method": "r²SCAN", "program": "dft", "energy_above_hull_meV_per_atom": 82, "magnetic_order": "ferrimagnetic"}, "notes_on_the_results": {"notes": ["The plasma frequency is 1.57 eV in the ab plane and 2.56 along c, with a root mean square of 1.96.", "The resistivity times λ is 38.0 × 10⁻¹⁶ Ω m² in the ab plane and 16.7 along c, with a harmonic mean of 26.7.", "The mean plasma frequency is 1.34 eV for the majority spin and 1.42 eV for the minority spin, which add in squares. In these sums the two spins have 0.54 and 0.16 states per eV and atom, with root-mean-square velocities of 1.38 and 2.69 × 10⁵ m/s. With one relaxation time, the current's spin polarisation is 6%, in favour of the minority spin."]}, "run_times": {"this_property": ["r²SCAN single point with band energies, 8 runs (9 atoms, 896 k-points, spin-polarised): from 19 s (bands at 56 k-points) to 38 s (bands at 320 k-points) on 16 vCPUs (AMD EPYC), summing to 4.0 min.", "BoltzTraP2, band interpolation and Boltzmann transport, 4 runs (9 atoms, 13 bands): from 6 s (56 irreducible k-points) to 14 s (792 irreducible k-points) on 4 vCPUs (AMD EPYC), summing to 34 s.", "Together these used 67 vCPU-minutes."]}}